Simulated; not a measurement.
{"formula": "Ba4Ti3O10", "space_group": "Fmm2", "property": "point defect", "of": {"defect": "interstitial Ti"}, "method": {"name": "r²SCAN supercell at one k-point, searched from several starting structures in PBEsol, relaxed in VASP, given its energies by single points in our DFT code, corrected for its size, and set against HSE06's band edges", "program": "VASP 6.6.1 for the supercells' structures, with our DFT code for their energies, our DFT code for the band edges and the permittivity, and pydefect 0.10.1 for the correction", "known_error": "This sort of defect wasn't checked systematically, but donors' levels deeper than 0.1 eV were 0.4 eV from measured ones on average, and anion vacancies' 0.6 eV; formation energies were 0.5 eV off for Schottky and Frenkel pairs, nearly all in halides, and a like calculation of neutral oxygen vacancies was 0.8 eV off. All those tests but the oxygen vacancies' had VASP's energies for the supercells, and not our DFT code's. The cells weren't relaxed again in our DFT code, which would usually change the energies only slightly."}, "notes": ["Charges from +4 to +2 were calculated, in a supercell of 85 atoms whose images lie 9.0 Å apart. There, at one mean-value k-point, away from Γ, VASP relaxed nine defect structures with PBEsol, and then, with r²SCAN, the best at each charge that the defect held. A relaxation stops, often at its first step in the second functional, once it is predicted to gain under 4 meV more in the first or 8 meV in the second, and that gain is counted. One that runs out of steps may have up to 50 meV left. The size correction (after Kumagai and Oba) uses a static permittivity of 29 to 44 by axis.", "Where Ti has a partly filled d or f shell, its levels are less sure, since r²SCAN misplaces such a shell.", "Each charge's spin was chosen at a k-point that splits degenerate levels, and in PBEsol unless another came close there, so a higher one may be the true one. Only its likeliest places were calculated, so a lower one may have been missed. Only the nearest neighbours are listed, so longer bonds may be left out. In such a compound of Ti, HSE06's gap may be too wide as well as too narrow, and the levels' depths err with it. The edges' error also passes into the formation energies of charged states, and of those with a shallow or localised carrier.", "The remaining notes are on the crystal's structure and ground state.", "The gap in r²SCAN is typically 20 to 30% too narrow, by our tests."], "caution": "Some of these results are doubtful; see the notes after them.", "values": {"host_band_gap_eV": 3.84, "stable_charges": [4, 3, 2], "further_charges_may_be_stable": true, "transition_levels": [{"charges": "+4/+3", "above_valence_band_eV": null, "below_conduction_band_eV": null}, {"charges": "+3/+2", "above_valence_band_eV": null, "below_conduction_band_eV": null}], "formation_energy_with_fermi_level_at_valence_band_top_eV": {"+4": -9.83, "+3": null, "+2": null}, "formation_energy_with_fermi_level_in_mid_gap_eV": -2.15, "growth_for_these_energies": {"favours_the_defect": "most", "chemical_potentials_from_elements_at_0_K_eV": {"Ti": -0.27}, "in_equilibrium_with": ["solid Ba₂TiO₄ from the Materials Project", "solid BaTiO₃ from the Materials Project", "solid Ti₂O from the Materials Project"]}, "opposite_growth": {"chemical_potentials_from_elements_at_0_K_eV": {"Ti": -8.88}, "in_equilibrium_with": ["O₂ gas at 1000 K and 1 bar", "solid Ba₂TiO₄ from the Materials Project", "solid BaTiO₃ from the Materials Project"], "adds_to_formation_energy_eV": 8.61}, "unpaired_electrons": {"+4": 0, "+3": 1}}, "structure": {"cell": {"a": 5.701, "b": 29.168, "c": 5.722}, "sites": [["Ba", "8c", 0, 0.0677, 0], ["Ba", "8c", 0, 0.2016, 0.0016], ["Ti", "4a", 0, 0, 0.4855], ["Ti", "8c", 0, 0.1374, 0.4879], ["O", "8c", 0, 0.068, 0.5158], ["O", "8c", 0, 0.2036, 0.5152], ["O", "8d", 0.244, 0, 0.2691], ["O", "16e", 0.2446, 0.1369, 0.2669]], "relaxed_in": "r²SCAN", "starting_structure": "a calculated one from the Materials Project"}, "ground_state": {"method": "r²SCAN", "program": "our DFT code", "energy_above_hull_meV_per_atom": 3, "magnetic_order": "none"}, "notes_on_the_results": {"notes": ["Aligned by the mean electrostatic potential, HSE06's valence-band top lies 0.72 eV below r²SCAN's, and its conduction-band bottom 0.43 eV above r²SCAN's, whose gap is 2.69 eV with the supercell's settings. Unless it is said below, a deep level stays put while those edges move, so its depth changes by that edge's shift.", "The formation energies and levels are from single points in our DFT code with r²SCAN, at the same k-point, on the structures that VASP relaxed: the perfect cell's and the defect's at charges of +4 and +3, and also as the trapped electron distorts it. The elements' energies are our DFT code's too, as the chemical potentials are. The structures, the spins, the orbitals that decide which states count, the band masses and the relaxation that follows a capture are VASP's. So are r²SCAN's own gap and band edges above, and the energy by which the perfect crystal traps a carrier, which therefore compares only roughly with the energies here. Any other structure's energy is VASP's, plus the two codes' difference at the nearest of those charges.", "It isn't known whether the defect can turn negative.", "At a charge of +4, it has 4 O at 1.85 Å. At a charge of +3 the defect has the localised electron. 68% of its orbital is on one Ti, with 8% on another Ti nearby. The first Ti's 6 bonds to O, of 1.85 to 2.42 Å, change by between −0.09 and +0.13 Å.", "These energies put the crystal 3 meV per atom above its competing phases of other formulas, which is within the functional's error, so it is taken as level with them, which narrows the chemical potentials' range or fixes them. From its element at 0 K, whatever else that would form, it costs 0.27 eV less.", "The following capture's numbers are only for information, and aren't settled, since the energy of one of its two charges isn't. At a charge of +3 the defect can capture a hole from the valence-band top, which frees 3.45 eV. The atoms then move, by 1.4 amu^½ Å in mass-weighted distance, and give 0.81 eV to phonons, so the emission peaks at 2.64 eV. Of that relaxation, 0.35 eV is the correction for the cell's size, mostly for the ions' polarisation beyond it. The motion and its forces are only those within the cell. By the forces that set off that motion, the phonons' mean energy is 76 meV, and so the Huang–Rhys factor is 11. That makes the band 0.58 eV wide at half its height in the cold, and 0.62 eV at 300 K. The two states' parabolas cross 2.2 eV up, which is the classical barrier to capture without light. Any error in HSE06's gap passes into these energies.", "These further numbers aren't settled. A state at a charge of +2 isn't counted, since some of the charge is in a band. If it is counted, then by r²SCAN's own states, at +4, +3 and +2, without the trapped one, the metastable (+3/+2) lies 0.20 eV below the conduction-band bottom, and (+4/+2) lies 0.18 eV below the conduction-band bottom. A carrier in a wide orbital is counted from its band edge there, and moves with it from r²SCAN to HSE06. The energy of so spread an electron depends on the cell. At its one k-point, the perfect crystal's lowest empty level lies 0.20 eV above the conduction-band bottom.", "An electron traps itself beside it by 0.42 eV, and in the perfect crystal by 0.37 eV, both by VASP, so the defect hardly binds it, and the energy and levels at a charge of +3 aren't counted. Whether a charge more negative than +2 is stable isn't known, since that turns on an energy that this method can't give.", "These numbers aren't settled, and are only for information. With the Fermi level at the valence-band top, the formation energy came out at −6.38 eV at a charge of +3, −2.68 eV or less at +2, 1.10 eV or less at +1 and 4.93 eV or less at 0. A bound isn't a run's energy, but that of the next charge with a weakly bound carrier added. A localised carrier's energy is from an orbital of the distorted cell without it, and moves with its band edge from r²SCAN to HSE06. Counted from the valence-band top, the runs put the level (+4/+3) at 3.45 eV.", "O₂ is taken as no richer than at 1000 K and 1 bar, and all else is at 0 K. With the Fermi level less than 2.46 eV above the valence-band top its energy is below zero, so it would form until it had pushed the Fermi level back."]}, "run_times": {"this_property": ["Our DFT code, r²SCAN single point, 5 runs: from 17 s (17 atoms, 40 k-points) to 92 s (86 atoms, 1 k-point, spin-polarised, charged cell) on 4 vCPUs, summing to 3.9 min.", "Our DFT code, HSE06 single point with band energies (17 atoms, 49 k-points, bands at 4 k-points): 2.2 min on 16 vCPUs (AMD EPYC).", "Our DFT code, r²SCAN single point with band energies, 2 runs (17 atoms, 81 k-points): 24 s (bands at 4 k-points) and 32 s (bands at 15 k-points) on 4 vCPUs.", "Our DFT code, r²SCAN DFPT Γ-point phonons, permittivity and Born charges with their ground state (17 atoms, 60 k-points, further k-points of its own for the field's response): 45 s on 16 vCPUs (AMD EPYC).", "pydefect, finite-size charge corrections, 21 runs: 2 to 8 s each on 4 vCPUs (AMD EPYC), summing to 68 s.", "Its runs, timed or not, include those on the perfect crystal, and any on an element, but not those behind its hull of competing phases."]}}